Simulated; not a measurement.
{"step": "Al(CH3)3F* + WOF3* → Al(CH3)2F* + WO(CH3)F3*", "face": "W(110)", "about": "Part of a network of reactions for the thermal atomic layer deposition of W on itself. The slab was cut from the crystal at rev-vdW-DF2's lattice (a = 3.172 Å), and is 6.7 Å thick, with its lowest 50% of atoms held. In rev-vdW-DF2's tests of this slab with Cl, CO and an adatom, a finer k-mesh than the energies' moved an energy of adsorption by up to 0.04 eV (2.1%), a wider cell (where the site was the same) by 0.010 eV (0.5%), and more held layers by 0.02 eV (0.8%), where the percentages are of those energies' mean size.", "method": "Plane-wave PAW DFT in our DFT code. rev-vdW-DF2 made the structures and vibrations, from starts that learned potentials proposed, and r²SCAN+rVV10, optB88-vdW and RPBE are single points on those structures. optB88-vdW is close kin to rev-vdW-DF2, so their agreement shows little, and RPBE has no dispersion, so it binds large fragments too weakly. A star marks what is adsorbed. Each fragment is alone in its cell on a clean face, where a film that grows is crowded and rough. Energies are electronic, with no zero-point energy unless they say so. The slab is W100, with its lowest 50 atoms held, in a cell of 1.78 nm² by 25 Å, with a dipole correction. Its k-mesh is 2×2 shifted for structures and 3×3 shifted for energies, which are extrapolated from a Gaussian smearing of 0.2 eV. Each energy had a search for lower electronic states. rev-vdW-DF2's also tested for a magnet, and the other methods have spin only where it found one. Wavenumbers are with the slab held still, so by the reduced mass the stretch of a bond to one of its atoms is too low, by up to about half where that atom is much the lighter. Reactants and products are each at their lowest found, and apart, from runs that aren't among those timed here. Atoms count as bonded within 1.22 times the sum of their covalent radii plus 0.1 Å, and hollows of different stacking aren't told apart.", "search": "The learned potential PET-MAD began 18 scans and 40 guesses with the bonds half made, and refined the lowest, which it also tried at 24 other places. Another learned potential climbed from 32 copies of the lowest tops. DFT tried 3 of the lowest paths, and a lower one may exist. Moves between sites and conformers are taken to be faster than the step. One calculator jumped between all these structures, which is the likely cause of any warning on its trajectory's energy.", "known_errors": ["Against 15 barriers of small molecules on Ru, Rh, Ir and NiAl, derived from measurements (three are those of functionals that match molecular beams, one of them RPBE), the mean absolute error was 0.41 eV (46% of the mean size) in rev-vdW-DF2, 0.50 (55%) in r²SCAN+rVV10, 0.35 (39%) in optB88-vdW and 0.16 (18%) in RPBE. On average rev-vdW-DF2 put the 7 from the gas 0.56 eV (77%) too low, the 5 splittings on the surface 0.29 eV (31%) too low and the 3 recombinations 0.28 eV (22%) too high. In rev-vdW-DF2, 29 differences between them of over 0.2 eV (0.87 on average) were 58% off, and 86% had the right sign. So rev-vdW-DF2 missed our pass mark (0.2 eV and 25%, with differences under 50% off and 85% right in sign). RPBE met it. Trends between faces are barely tested. No measured case had a halogen, a precursor or a large ligand, or was on Mo or a silicide.", "In all 26 whole reactions that were checked against tabulated enthalpies (of metal halides, carbonyls and RuO₄), all four methods put the way from the gaseous precursor to the film too far uphill, by a mean 1.6 to 1.9 eV a molecule (47% to 57% of the mean size). Their spread doesn't show this error, and how it's shared among the steps is unknown.", "A random 162 steps were searched again on PET-MAD alone, about three times as hard and from another seed. In rev-vdW-DF2 its top was over 0.1 eV lower (about 14% of a typical barrier) in 24, and that much higher in 11. Only 10 of the lower ones were converged saddles that lead to the products, and those were at most 0.5 eV lower.", "As a test of the program alone, VASP made r²SCAN+rVV10 single points on the same structures for 1099 steps of smaller fragments without spin. Its barriers differed from our DFT code's by a mean 0.004 eV (0.6% of their mean size), and by at most 0.03."], "outcome": "The top is a saddle that was converged on DFT's forces, with a negative curvature along its mode. DFT relaxations from its two sides gave the structures before and after it. Those could stop at 0.05 eV/Å, so either may be a shelf and no true minimum.", "top_above_the_reactants_eV": {"rev-vdW-DF2": 1.48, "r²SCAN+rVV10": 1.6, "optB88-vdW": 1.33, "RPBE": 1.68, "range": "0.35 eV, 23% of their mean size (0.27 eV without RPBE)"}, "reaction_energy_eV": {"rev-vdW-DF2": -0.37, "r²SCAN+rVV10": -0.5, "optB88-vdW": -0.13, "RPBE": 0.08, "range": "0.58 eV, 215% of their mean size (0.37 eV without RPBE)", "signs": "differ, but only by RPBE's"}, "rates": {"about": "By transition-state theory, at kT/h over the highest in free energy of the top and the two sides, with no tunnelling, diffusion or count of equivalent paths. Where two fragments meet, a constant is per site, and is to be multiplied by both coverages. The adsorbate's atoms vibrate harmonically on a rigid slab, with imaginary modes and those under 50 cm⁻¹ raised to that, which understates the entropy of what is loosely bound.", "°C": [200, 300, 400], "forward": {"rev-vdW-DF2_zero_point_change_to_the_top_eV": 0.01, "rev-vdW-DF2_prefactor_over_the_top_at_300_°C_per_s": "8.0e+12", "log10_rate_constant_per_s": {"rev-vdW-DF2": [-3.0, -0.2, 1.8], "r²SCAN+rVV10": [-4.3, -1.3, 0.9], "optB88-vdW": [-1.5, 1.1, 2.9], "RPBE": [-5.2, -2.0, 0.2], "range": [3.7, 3.1, 2.7], "range_without_RPBE": [2.8, 2.4, 2.0]}}, "backward": {"rev-vdW-DF2_zero_point_change_to_the_top_eV": 0.02, "rev-vdW-DF2_prefactor_over_the_top_at_300_°C_per_s": "4.7e+13", "log10_rate_constant_per_s": {"rev-vdW-DF2": [-6.3, -2.7, -0.2], "r²SCAN+rVV10": [-9.0, -5.0, -2.1], "optB88-vdW": [-2.2, 0.6, 2.6], "RPBE": [-3.7, -0.6, 1.6], "range": [6.8, 5.6, 4.7], "range_without_RPBE": [6.8, 5.6, 4.7]}}}, "in_rev-vdW-DF2": {"apart": {"Al(CH3)3F*": "Al to 3 W; C to 1 W (×2); H to 1 W (×2); F to 1 W", "WOF3*": "W to 4 W; F to 1 W (×2); O to 1 W", "Al(CH3)2F*": "Al to 4 W; C to 2 W (×2); H to 1 W (×2)", "WO(CH3)F3*": "W to 4 W; C to 1 W; H to 1 W; F to 1 W (×2); O to 3 W"}, "along_the_path": {"before": {"eV_against_the_top_on_the_structures_mesh": -0.52, "parting_Al1–C10_Å": 1.97, "forming_C10–W15_Å": 4.55, "bonded": "C to 1 W; F to 1 W (×4); W to 4 W; O to 1 W"}, "top": {"eV_against_the_top_on_the_structures_mesh": 0.0, "parting_Al1–C10_Å": 2.15, "forming_C10–W15_Å": 2.45, "bonded": "F to 1 W (×4); W to 4 W; O to 1 W"}, "after": {"eV_against_the_top_on_the_structures_mesh": -1.51, "parting_Al1–C10_Å": 3.72, "forming_C10–W15_Å": 2.14, "bonded": "F to 1 W (×2); W to 4 W; F to 2 W; O to 1 W"}}, "at_the_top": {"bonds_to_the_slab_Å": {"F14–W(s)": [2.15], "W15–W(s)": [2.57, 2.8, 2.86, 3.23], "F16–W(s)": [2.13], "F17–W(s)": [2.12], "F18–W(s)": [2.22], "O19–W(s)": [1.97]}, "own_bonds_Å": {"Al1–C2": 2.0, "Al1–C6": 1.96, "Al1–C10": 2.15, "Al1–F14": 1.82, "C10–W15": 2.45, "W15–F16": 2.12, "W15–F17": 2.08, "W15–F18": 2.1, "W15–O19": 1.88}, "bader_charge_e": -2.1, "bader_charges_e": {"Al1": 2.34, "C2": -0.7, "C6": -0.71, "C10": -0.71, "F14": -0.84, "W15": 1.54, "F16": -0.69, "F17": -0.69, "F18": -0.7, "O19": -0.99}, "work_function_eV": {"clean": 5.04, "with_it": 4.79}, "d_band_centre_of_the_bonded_atoms_when_clean_eV": 0.01, "largest_move_of_a_slab_atom_Å": 0.19, "wavenumbers_cm-1": "163i 48 55 60 83 98 110 112 124 135 148 158 172 183 200 219 223 236 272 280 299 320 344 378 387 406 431 440 473 485 528 570 583 617 645 662 669 699 842 956 1082 1188 1291 1350 1353 1374 1405 1406 2733 2764 2804 2930 2990 3000 3001 3065 3147", "structure_Å": "Al1 0.00 0.00 3.66; C2 -0.96 -1.60 2.96; H3 -1.74 -1.31 2.23; H4 -1.46 -2.28 3.68; H5 -0.17 -2.20 2.45; C6 1.10 -0.08 5.28; H7 1.78 -0.95 5.26; H8 0.48 -0.17 6.19; H9 1.72 0.82 5.39; C10 -1.18 1.79 3.60; H11 -1.16 1.57 2.51; H12 -2.13 1.66 4.11; H13 -0.39 2.36 4.11; F14 1.10 0.33 2.25; W15 -1.47 3.74 2.15; F16 -3.11 5.09 2.22; F17 0.49 3.05 2.18; F18 -3.28 2.68 2.12; O19 -0.64 5.43 2.11; W(s) 1.21 0.20 0.10; W(s) -2.49 2.69 0.04; W(s) -3.38 5.39 0.13; W(s) 0.29 2.85 0.07; W(s) -0.55 5.48 0.15"}}, "notes": ["Whatever has over nine atoms other than H is in a wider cell than the rest. Each energy is taken against its own cell's clean slab.", "Past the top further bonds part, to give Al(CH3)2F2* + WO(CH3)F* + F*, so the path doesn't end at the equation's products, and any backward rate follows only from detailed balance."], "doubts": ["Some of these results are doubtful; see the notes after them."], "notes_on_the_results": {"doubts": ["Al(CH3)3F* has a pose 0.84 eV lower in rev-vdW-DF2 that counts as broken, though its Al–C distance is only 2.71 Å, so its energy depends on where a bond is taken to end.", "Al(CH3)2F* is 0.14 eV higher in rev-vdW-DF2 in the lowest pose found with no bond past the usual limit."]}, "run_times": ["a search for a fragment's poses with the learned potential PET-MAD (114 atoms): 842 s on 16 vCPUs (Intel Xeon).", "a search for a step's saddles with the learned potential PET-MAD (119 atoms): 4,074 s on 16 vCPUs (Intel Xeon).", "rev-vdW-DF2 search for a saddle and its ends in our DFT code, with the learned potential PET-MAD choosing the steps, 2 runs (119 atoms): 3,292 to 8,669 s each on 16 vCPUs (Intel Xeon).", "rev-vdW-DF2 relaxation of a slab in our DFT code (100 atoms): 89 s on 16 vCPUs (AMD EPYC).", "rev-vdW-DF2 single point on a slab in our DFT code, with a search for lower electronic states, 2 runs (100 atoms): 66 to 1,211 s each on 16 vCPUs (AMD EPYC, Intel Xeon).", "r²SCAN+rVV10 single point on a slab in our DFT code, with a search for lower electronic states, 2 runs (100 to 119 atoms): 385 to 391 s each on 16 vCPUs (AMD EPYC, Intel Xeon).", "optB88-vdW single point on a slab in our DFT code, with a search for lower electronic states, 2 runs (100 to 119 atoms): 130 to 198 s each on 16 vCPUs (AMD EPYC, Intel Xeon).", "RPBE single point on a slab in our DFT code, with a search for lower electronic states, 2 runs (100 to 119 atoms): 135 to 159 s each on 16 vCPUs (AMD EPYC, Intel Xeon).", "searches for saddles and their ends with a learned potential, and not DFT (119 atoms): 48 s on one shared H100.", "a run of our DFT code that needed more memory (119 atoms): 876 s on 16 vCPUs (Intel Xeon).", "rev-vdW-DF2 single point on a slab in our DFT code, with a search for lower electronic states (119 atoms): 361 s on 32 vCPUs (AMD EPYC).", "rev-vdW-DF2 force constants of an adsorbate by finite differences in our DFT code, 4 runs (119 atoms): 750 to 2,154 s each on 16 vCPUs (AMD EPYC, Intel Xeon)."]}